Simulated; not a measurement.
{"formula": "C2Br2F4", "space_group": "P2_1/c", "property": "refractive index and optical absorption", "method": {"name": "r²SCAN+rVV10 by independent particles, moved to HSE06's gap, without excitons, local fields, phonons or spin–orbit coupling", "program": "dft", "known_error": "In our tests on three crystals of molecules or rare-gas atoms the refractive index was 6 to 9% too high, partly because their relaxed cells are denser than the measured ones."}, "notes": ["Local fields, which are strong in a molecule or a molecular ion, would lower the index most along its bonds, and can halve the birefringence.", "The onsets rest on HSE06's gap, which is too narrow in such crystals, and leave out excitons, which lower a real edge and so take back much of that error, or reverse it. In our two tests, that gap lay 0.3 and 0.4 eV above the measured edge of absorption.", "The remaining notes are on the crystal's structure and ground state.", "In a crystal of molecules, the gap in r²SCAN+rVV10 was typically 35 to 45% narrower than by G₀W₀ in our tests."], "caution": "Some of these results are doubtful; see the notes after them.", "structure": {"cell": {"a": 5.874, "b": 6.131, "c": 8.331, "beta": 113.75}, "sites": [["C", "4e", 0.022, 0.1025, 0.4537], ["Br", "4e", 0.3491, 0.2239, 0.5895], ["F", "4e", 0.0036, 0.0483, 0.2936], ["F", "4e", 0.151, 0.752, 0.0621]], "relaxed_in": "r²SCAN+rVV10", "starting_structure": "a calculated one from the Materials Cloud three-dimensional crystals database, as copied in the data set Massive Atomic Diversity"}, "values": {"refractive_index_at_long_wavelengths": 1.61, "electronic_permittivity": 2.6, "refractive_index_at_589_nm": 1.63, "refractive_index_at_589_nm_by_polarisation": {"at 11° from c": 1.54, "along b": 1.58, "at 34° from a": 1.76}, "birefringence_at_long_wavelengths": 0.209, "birefringence_at_589_nm": 0.226, "abbe_number": 48, "onset_of_direct_absorption_at_1_per_μm_eV": 5.92, "onset_above_band_gap_eV": 0.13, "onset_of_direct_absorption_at_10_per_μm_eV": 6.07, "direct_absorption_at_589_nm_per_μm": 0, "efficiency_of_an_ideal_solar_cell_0.5_μm_thick_by_direct_absorption_percent": 0.0}, "ground_state": {"method": "r²SCAN+rVV10", "program": "dft", "energy_above_hull_meV_per_atom": 144, "magnetic_order": "none"}, "notes_on_the_results": {"notes": ["Every transition is moved up by 1.09 eV, which makes the least direct gap 5.92 eV, as in HSE06. The band gap in HSE06 is 5.78 eV, and without phonons nothing is absorbed between the two.", "The transition across r²SCAN+rVV10's least direct gap, at Γ, is forbidden or nearly so: its Kane energy 2|p|²/m is under 0.01 eV. The first transition at that point whose mean Kane energy is 1 eV or more lies 1.63 eV higher.", "Some polarisation reaches 1 per μm at 5.92 eV, and at 6.02 eV all of them do, a spread of 0.10 eV. The first polarisation lies nearly perpendicular to the bc plane and the last at 12° from c, 83° apart.", "Up to 13 eV, the mean ε₂, smoothed by 0.1 eV, has 5 peaks, of which the lowest in energy and the most prominent are 0.83 at 6.2 eV, 5.4 at 7.8 eV, 4.3 at 10.5 eV and 3.8 at 12.6 eV.", "Spin–orbit coupling, which is left out, narrows the least direct gap by 0.17 eV, and may move the onsets by as much."]}, "run_times": {"this_property": ["HSE06 single point with band energies (16 atoms, 24 k-points, bands at 5 k-points): 13 s on 16 vCPUs (AMD EPYC).", "r²SCAN+rVV10 single point with independent-particle optics (16 atoms, 60 k-points, 106 bands, k·p interpolation between the k-points): 54 s on 4 vCPUs (AMD EPYC).", "r²SCAN+rVV10 single point with independent-particle optics (16 atoms, 60 k-points, 1 k-point for the optics, 34 empty bands): 29 s on 4 vCPUs (AMD EPYC).", "Together these used 9.0 vCPU-minutes."]}}